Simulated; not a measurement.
{"formula": "Sr5RhAg2", "space_group": "C2/c", "property": "orbital make-up of the electronic states", "method": {"name": "r²SCAN, with Löwdin's projections of the states", "program": "our DFT code", "known_error": "In our tests on 61 crystals, our DFT code and VASP agreed within 0.05 eV on a centre and 1 point on a share nine times in ten, but another choice of orbitals often changes a share by 10 to 60% of itself, and typically moves a centre by 0.1 eV, or by 0.3 for an early metal's d and 0.7 for a metal's p."}, "notes": ["Our DFT code projects the states on free atoms' orbitals, made orthogonal by Löwdin's method, and our own script averages over energy, so counts and shares are approximate.", "A shell's centre is the mean energy of the middle 80% of its filled states, over all its element's atoms, and its marks are the means around their 10% and 90% points. Its count includes its share of the bonds, so a formally empty shell has one too.", "Energies are from the Fermi level, and states are counted down to −12 eV. A shell may have gaps between its marks, so its centre is a mean and needn't be a level. Weight in a distant band can pull a mark far out, and the centre too.", "Densities of states are of both spins, and are converged to about 5%, except beside narrow peaks and in dips. Those at the Fermi level are averaged over about 0.1 eV, so beside a steep edge they take in its tail.", "The rest of the states lies in shells that aren't named, such as most elements' outer s, or in no orbital, as between the atoms. Most metals' empty p shells aren't projected on, so their neighbours' counts and shares take in part of that weight.", "The empty d shell of Sr is projected on for the shares, and not for the counts.", "The d shell of Sr is wide enough to take in part of the neighbours' states, so its weight at the Fermi level can be too high."], "structure": {"cell": {"a": 18.26, "b": 7.481, "c": 8.414, "beta": 97.18}, "sites": [["Sr", "4e", 0, 0.0802, 0.25], ["Sr", "8f", 0.0979, 0.3858, 0.9243], ["Sr", "8f", 0.2189, 0.0766, 0.3064], ["Rh", "4c", 0.25, 0.25, 0], ["Ag", "8f", 0.1023, 0.2037, 0.5728]], "relaxed_in": "r²SCAN", "starting_structure": "a calculated one from the Alexandria database"}, "values": {"filled_shells": {"Rh 4d": {"electrons_per_atom": 9.2, "centre_eV": -1.56, "lower_mark_eV": -1.8, "upper_mark_eV": -1.2}, "Ag 4d": {"electrons_per_atom": 9.9, "centre_eV": -4.96, "lower_mark_eV": -5.1, "upper_mark_eV": -4.9}}, "states_at_the_fermi_level_per_eV_per_atom": 0.59, "mean_states_per_eV_per_atom_in_ranges_from_the_fermi_level": {"−1.5 to 0 eV": 0.71, "−0.3 to 0 eV": 0.53, "0 to 0.3 eV": 0.64, "0 to 1.5 eV": 0.85}, "shares_at_the_fermi_level_percent": {"Sr 4d": 59, "Rh 4d": 4, "Ag 4d": 1, "the rest": 36}, "states_at_the_fermi_level_per_eV_per_atom_of_its_element": {"Sr 4d": 0.56, "Rh 4d": 0.19, "Ag 4d": 0.018}}, "ground_state": {"method": "r²SCAN", "program": "our DFT code", "energy_above_hull_meV_per_atom": 48, "magnetic_order": "none"}, "notes_on_the_results": {"notes": ["Within 1.5 eV of the Fermi level the density of states, per eV and atom and averaged over about 0.1 eV, is highest (2.36) at the lower end of that range. Within 1.5 eV of the Fermi level it is lowest (0.48) at −0.30 eV."]}, "run_times": {"this_property": ["Our DFT code, r²SCAN single point with density of states, 2 runs (16 atoms, 5×5×5 k-mesh, 800-point k-mesh for the density of states): 82 to 98 s each on 16 vCPUs (AMD EPYC).", "Of these, the runs added for the analysis of the shells (methods run: r²SCAN) used 26 vCPU-minutes.", "Of these, the runs added for the analysis of the Fermi level (methods run: r²SCAN) used 22 vCPU-minutes.", "A calculation may also rest on runs that weren't added for it."]}}